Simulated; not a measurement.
{"formula": "Y2Mo2O7", "space_group": "I4_1/a", "property": "surface energy and band edges", "of": {"face": "(1 0 0)", "terminations": ["YO2 (out of YMoO3), with 2 O at 1.55 Å beneath it as cut", "MoO (out of YMoO3), with 2 O at 1.55 Å beneath it as cut"]}, "method": {"name": "r²SCAN+U (U = 2.7 eV on Mo) on a slab", "program": "dft"}, "notes": ["Those differ slightly, which adds to the error of any difference between the runs, and can by itself fail a check.", "The cut shares one plane's atoms unevenly between the two sides, and a face that ends in a whole plane can have very different values.", "The cut breaks 10.7 Y–O (2.23 to 2.53 Å) and 8.0 Mo–O (2.00 to 2.07 Å) bonds per nm², for the two new faces together.", "The slab's two sides differ, so its energy and stress are their means, and any pair of numbers is in the order of the terminations.", "With a U, the d or f electrons at a face may have several states, and no other was sought.", "The slab is bare and stoichiometric. A learned potential (PET-OMat) chose its cut.", "The remaining notes are on the crystal's structure and ground state.", "The gap in r²SCAN+U may be too narrow, but a U on Mo or W can also open a gap in a crystal that is really a metal.", "r²SCAN+U can choose the wrong magnetic order, or give one to a crystal that really has none.", "With a U, an order of the d orbitals can distort a crystal far more than it really does."], "caution": "Some of these results are doubtful; see the notes after them.", "structure": {"origin_choice": 2, "cell": {"a": 7.288, "c": 10.278}, "sites": [["Y", "8c", 0, 0, 0], ["Mo", "8d", 0, 0, 0.5], ["O", "4a", 0, 0.25, 0.125], ["O", "8e", 0, 0.25, 0.4129], ["O", "16f", 0.2102, 0.0337, 0.6334]], "relaxed_in": "r²SCAN+U (U = 2.7 eV on Mo)", "starting_structure": "a measured one from the Crystallography Open Database", "slab": {"atoms": 110, "thickness_A": 18.2, "surface_cell": {"a": 7.29, "b": 10.28, "gamma": 90.0}}}, "values": {"mean_surface_energy_J_per_m2": null, "ionisation_energy_eV": null, "electron_affinity_eV": null}, "ground_state": {"method": "r²SCAN+U", "program": "dft", "energy_above_hull_meV_per_atom": 0, "magnetic_order": "ferromagnetic"}, "notes_on_the_results": {"notes": ["As cut, the slab has an electric field inside, from a polar cut or from charge that passes between its sides, and it wasn't relaxed. Another termination of this face needn't have one. Such a field tilts a slab's levels, and makes its energy depend on its thickness. So its figures are unreliable, and none is given as a value.", "The remaining notes are on the crystal's structure and ground state.", "The crystal's relaxation began in space group Fd-3m with 22 atoms in the primitive cell, and didn't keep that symmetry.", "The gap depends on the magnetic order: on the k-points of the final runs in r²SCAN+U, an order with opposed spins at +9.6 meV per Mo has a gap about 0.3 eV wider than the given order's."], "on_the_method": {"known_error": "None applies, since it gives no value."}}, "run_times": {"this_property": ["The learned potential PET-OMat, first guess at the structure, which DFT may not use (22 atoms): 10 s on 4 vCPUs (Intel Xeon).", "The learned potential PET-OMat, screening and relaxations of candidate slabs, 6 runs: from 13 s (at most 96 atoms) to 5.0 min (at most 96 atoms, 8 faces) on 16 vCPUs (AMD EPYC), summing to 14 min.", "r²SCAN+U single point, 14 runs (spin-polarised): from 20 s (22 atoms, 96 k-points) to 21 min (110 atoms, 12 k-points, cell with vacuum) on 16 vCPUs (AMD EPYC), summing to 58 min.", "r²SCAN+U single point, 7 runs (spin-polarised, cell with vacuum): from 12 min (110 atoms, 12 k-points) to 77 min (110 atoms, 48 k-points) on 32 vCPUs, summing to 4.9 h.", "r²SCAN+U single point, with its SCF unconverged (110 atoms, 12 k-points, spin-polarised, cell with vacuum): 40 min on 32 vCPUs (AMD EPYC).", "r²SCAN+U single point, 4 runs (spin-polarised, cell with vacuum): from 30 min to 4.1 h (both of those: 110 atoms, 12 k-points) on 32 vCPUs, summing to 8.9 h.", "r²SCAN+U relaxation in a fixed cell, 5 runs (spin-polarised): from 76 s (22 atoms, 120 k-points, 7 steps) to 15 min (110 atoms, 12 k-points, cell with vacuum, 11 steps) on 16 vCPUs (AMD EPYC), summing to 37 min.", "r²SCAN+U single point with band energies (110 atoms, 12 k-points, bands at 17 k-points, spin-polarised, cell with vacuum): 6.2 min on 16 vCPUs (AMD EPYC).", "r²SCAN+U single point with band energies, 2 runs (22 atoms, bands at 1 k-point, spin-polarised): 10 s (3×3×3 k-mesh) and 16 s (4×4×4 k-mesh) on 4 vCPUs (AMD EPYC).", "HSE06 single point with band energies (22 atoms, 3×3×3 k-mesh, bands at 2 k-points, spin-polarised): 58 s on 16 vCPUs (AMD EPYC).", "PBEsol+U single point, 2 runs (22 atoms, 2×2×2 k-mesh, spin-polarised): 6 to 8 s each on 4 vCPUs.", "PBEsol+U search for the lowest filling of the orbitals (22 atoms, 2×2×2 k-mesh, spin-polarised, light settings): 31 s on 4 vCPUs (AMD EPYC 9R45).", "HSE06 single point with band energies (22 atoms, 3×3×3 k-mesh, bands at 2 k-points, spin-polarised): 81 s on 16 vCPUs (AMD EPYC).", "Together these used 493 vCPU-hours.", "These runs were for 8 cuts of its faces together."]}}